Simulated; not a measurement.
{"formula": "Ba4Os6O18Cl", "space_group": "I23", "property": "Bader charges", "method": {"name": "r²SCAN, with Bader's analysis of the density", "program": "our DFT code", "known_error": "In our tests on over 100 crystals, our DFT code's and VASP's mean charges of an element differed by 0.01 e in the median, and by about 0.3 e at most, in perchlorates, where our DFT code's match a calculation with all the electrons."}, "notes": ["Sites are numbered by element in the order of the structure's list, and are given only where an element's atoms differ by 0.05 e or more.", "A Bader charge is not an oxidation state: in a salt it's usually smaller, and in an alloy it also counts how the atoms share the space.", "Our own script averages the atoms' charges, and gives any maximum of the density on a bond between two like atoms of a non-metal or metalloid to those atoms.", "Electrons between the atoms, as in an electride, count as an atom's unless the density has a maximum there.", "The values leave out spin–orbit coupling.", "The remaining notes are on the crystal's structure and ground state.", "Without a U, r²SCAN can turn an insulating oxide or halide with moments into a metal.", "The magnetic orders were compared without spin–orbit coupling, which is strong on Os, and can change which is lowest.", "r²SCAN can give a metal moments that are too large, or that the real one lacks, and can choose the wrong order."], "values": {"mean_charges_e": {"Ba": 1.66, "Os": 2.19, "O": -1.06, "Cl": -0.77}, "charges_of_unlike_sites_e": {"O1": -1.01, "O2": -1.08}, "mean_basin_volumes_Å3": {"Ba": 23.0, "Os": 10.6, "O": 12.6, "Cl": 29.9}}, "structure": {"cell": {"a": 9.399}, "sites": [["Ba", "8c", 0.1852, 0.1852, 0.1852], ["Os", "12e", 0.1365, 0.5, 0], ["O", "12d", 0.3404, 0, 0], ["O", "24f", 0.0114, 0.2915, 0.6402], ["Cl", "2a", 0, 0, 0]], "relaxed_in": "r²SCAN", "starting_structure": "a calculated one from the Materials Project"}, "ground_state": {"method": "r²SCAN", "program": "our DFT code", "energy_above_hull_meV_per_atom": 0, "magnetic_order": "antiferromagnetic"}, "run_times": {"this_property": ["Our DFT code, r²SCAN single point with Bader charges (58 atoms, 108 k-points, spin-polarised): 3.7 min on 16 vCPUs (AMD EPYC)."]}}